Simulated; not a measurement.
{"formula": "Nb3Ga", "space_group": "Pm-3n", "property": "surface energy and work function", "of": {"face": "(2 1 1)", "termination": "Nb, with NbGa at 0.53 Å beneath it as cut"}, "method": {"name": "r²SCAN on a slab", "program": "dft", "known_error": "In our r²SCAN tests, work functions were 0.2 eV too low on average and up to 0.7 (37 faces of 16 crystals), and five elements' mean surface energies within 21% of measurement; compounds' are untested."}, "notes": ["The surface stress is rough: in our test on one face of a metal, it went from 0.8 to 1.9 N/m with the mesh and the thickness.", "The cut breaks 30.6 Nb–Nb (2.58 to 3.16 Å) and 24.5 Nb–Ga (2.89 Å) bonds per nm², for the two new faces together.", "The slab is bare and stoichiometric. A learned potential (PET-OMat) chose its cut and starting positions, from which r²SCAN relaxed it. A reconstruction may have been missed, and no other thickness was tried."], "structure": {"cell": {"a": 5.164}, "sites": [["Nb", "6c", 0.25, 0, 0.5], ["Ga", "2a", 0, 0, 0]], "relaxed_in": "r²SCAN", "starting_structure": "a measured one from the Crystallography Open Database", "slab": {"atoms": 40, "thickness_A": 10.5, "surface_cell": {"a": 7.3, "b": 8.94, "gamma": 90.0}}}, "values": {"surface_energy_J_per_m2": 2.03, "work_function_eV": 3.89, "tensile_surface_stress_averaged_over_directions_N_per_m": 1.5, "outer_atoms_move_out_from_slab_middle_A": {"Nb": -0.27}}, "ground_state": {"method": "r²SCAN", "program": "dft", "energy_above_hull_meV_per_atom": 45, "magnetic_order": "none"}, "run_times": {"this_property": ["The learned potential PET-OMat, first guess at the structure, which DFT may not use (8 atoms): 10 s on 4 vCPUs (AMD EPYC).", "The learned potential PET-OMat, screening and relaxations of candidate slabs, 3 runs (at most 112 atoms): from 51 s (1 face) to 98 s (8 faces) on 16 vCPUs, summing to 3.5 min.", "r²SCAN relaxation in a fixed cell, 7 runs (cell with vacuum): from 28 s (24 atoms, 35 k-points, 6 steps) to 2.2 min (48 atoms, 21 k-points, 6 steps) on 16 vCPUs (AMD EPYC), summing to 7.0 min.", "r²SCAN single point, 10 runs: from 16 s (16 atoms, 832 k-points) to 2.2 min (48 atoms, 44 k-points, cell with vacuum) on 16 vCPUs (AMD EPYC), summing to 9.3 min.", "r²SCAN single point, 3 runs (8 atoms): from 14 s (1,573 k-points) to 66 s (1,736 k-points) on 4 vCPUs (AMD EPYC), summing to 2.2 min.", "Together these used 5.4 vCPU-hours.", "These runs were for 7 cuts of its faces together."]}}